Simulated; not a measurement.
{"formula": "ThNiSn", "space_group": "F-43m", "property": "elastic stiffness", "method": {"name": "r²SCAN, from the stresses under strains of about 1% with the atoms relaxed, at 0 K", "program": "dft", "known_error": "In our tests of r²SCAN on semiconductors and insulators without moments, the bulk modulus was typically 6% from the measured one (167 crystals), and the shear modulus 4%, mostly too high (57)."}, "notes": ["The constants are the independent ones, in Voigt's notation.", "The first three moduli are a polycrystal's, as Hill's means of Reuss's and Voigt's bounds, and they give the sound speeds and the Debye temperature. The hydrostatic bulk modulus is a single crystal's, in the limit of zero pressure. The minimum conductivity is Cahill's estimate of what vibrations alone would carry in the same solid fully disordered, at high temperature, and isn't the crystal's.", "An elastically stable crystal can still have unstable vibrations.", "The values leave out spin–orbit coupling.", "The remaining notes are on the crystal's structure and ground state.", "The ground state's two gaps alone don't show whether spin–orbit coupling has inverted the bands.", "In an intermetallic compound, boride, carbide or silicide of a transition metal, the gap in r²SCAN can be too wide as well as too narrow.", "With spin–orbit coupling a gap in r²SCAN is usually too narrow, unless the bands are inverted, so it needn't be nearer the real one than the gap without."], "caution": "The crystal's structure or ground state is in some doubt; see the notes after the results.", "values": {"bulk_modulus_GPa": 105, "shear_modulus_GPa": 52.9, "young_modulus_GPa": 136, "poisson_ratio": 0.28, "elastically_stable": true, "elastic_constants_GPa": {"C11": 227, "C12": 44.5, "C44": 36.1}, "density_g_per_cm3": 9.63, "hydrostatic_bulk_modulus_GPa": 105, "bulk_modulus_bounds_GPa": [105, 105], "shear_modulus_bounds_GPa": [47.6, 58.1], "universal_anisotropy_index": 1.1, "bulk_over_shear_modulus": 1.99, "young_moduli_along_x_y_z_GPa": [212, 212, 212], "linear_compressibilities_along_x_y_z_per_TPa": [3.17, 3.17, 3.17], "longitudinal_sound_speed_km_per_s": 4.27, "transverse_sound_speed_km_per_s": 2.34, "mean_sound_speed_km_per_s": 2.61, "debye_temperature_K": 271, "minimum_lattice_thermal_conductivity_W_per_m_K": 0.61}, "structure": {"cell": {"a": 6.561}, "sites": [["Th", "4a", 0, 0, 0], ["Ni", "4c", 0.25, 0.25, 0.25], ["Sn", "4b", 0.5, 0.5, 0.5]], "relaxed_in": "r²SCAN", "starting_structure": "a measured one from the Crystallography Open Database"}, "ground_state": {"method": "r²SCAN", "program": "dft", "energy_above_hull_meV_per_atom": 0, "magnetic_order": "none"}, "notes_on_the_results": {"notes": ["The remaining notes are on the crystal's structure and ground state.", "Learned potentials relaxed some other structures of this formula and put them higher, and DFT didn't calculate them, so one may still be lower."]}, "run_times": {"this_property": ["r²SCAN relaxation in a fixed cell for the elastic constants, 2 runs (3 atoms, 16×16×16 k-mesh, 5 steps): 63 to 73 s each on 16 vCPUs (AMD EPYC)."]}}